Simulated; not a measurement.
{"fragment": "CH2", "formula": "CH2", "face": "ScSi(010)", "about": "Part of a network of reactions for the thermal atomic layer deposition of ScSi on itself. The slab was cut from the crystal at rev-vdW-DF2's lattice (a = 3.975, b = 9.870, c = 3.658 Å), and is 7.6 Å thick, with its lowest 50% of atoms held and Sc and Si outermost. In rev-vdW-DF2 it had the lowest surface energy of 26 endings of 9 low-index faces that aren't polar, each in its smallest cell, at chemical potentials midway between those of the film's equilibria with its two neighbouring solids. In rev-vdW-DF2's tests of this slab with Cl, CO and an adatom, a finer k-mesh than the energies' moved an energy of adsorption by up to 0.01 eV (0.6%), a wider cell (where the site was the same) by 0.007 eV (0.3%), and more held layers by 0.02 eV (1.1%), where the percentages are of those energies' mean size. Its low work function can bring the program's warning of density in the vacuum, but 7.5 Å more vacuum moved the energies of HN(CH₃)₂, CH₃ and Br by at most 0.001 eV (0.1% of their binding).", "method": "Plane-wave PAW DFT. rev-vdW-DF2 made the structures and vibrations, from starts that learned potentials proposed, and r²SCAN+rVV10, optB88-vdW and RPBE are single points on those structures. optB88-vdW is close kin to rev-vdW-DF2, so their agreement shows little, and RPBE has no dispersion, so it binds large fragments too weakly. A star marks what is adsorbed. Each fragment is alone in its cell on a clean face, where a film that grows is crowded and rough. Energies are electronic, with no zero-point energy unless they say so. The slab is Sc32Si32, with its lowest 32 atoms held, in a cell of 1.16 nm² by 22.5 Å, with a dipole correction. Its k-mesh is 2×2 shifted for structures and 3×3 for energies, which are extrapolated from a Gaussian smearing of 0.2 eV. Each energy had a search for lower electronic states. rev-vdW-DF2's also tested for a magnet, and the other methods have spin only where it found one. Free molecules and solids were relaxed in rev-vdW-DF2 too, in cells and meshes of their own, and each method has one cutoff for them and the slab. Atoms count as bonded within 1.22 times the sum of their covalent radii plus 0.1 Å, and hollows of different stacking aren't told apart. Wavenumbers are with the slab held still, so by the reduced mass the stretch of a bond to one of its atoms is too low, by up to about half where that atom is much the lighter.", "search": "The learned potential PET-MAD relaxed 32 starts, which were made by docking it at random sites. It then tried 16 changes to the lowest. Another learned potential relaxed 96 more starts. DFT relaxed 5 of the proposed structures.", "known_errors": ["Against 9 binding energies of H, O and small molecules on Ru, Rh and Ir, derived from measurements, the mean absolute error was 0.33 eV (29% of the mean size) in rev-vdW-DF2, 0.49 (43%) in r²SCAN+rVV10, 0.33 (29%) in optB88-vdW and 0.29 (25%) in RPBE. In rev-vdW-DF2, all of them were too strong. RPBE's error is mostly that of NH₃ and two alkanes, which it binds too weakly or not at all. In rev-vdW-DF2, 7 differences between them of over 0.2 eV (0.61 on average) were 25% off, and 100% had the right sign. So rev-vdW-DF2 missed our pass mark (0.2 eV and 25%, with differences under 50% off and 85% right in sign). Trends between faces are barely tested. No measured case had a halogen, a precursor or a large ligand, or was on Mo or a compound.", "A random 75 early fragments were searched again, about three times as hard and from another seed. In rev-vdW-DF2 that found a state over 0.1 eV lower (3% of a mean formation energy) in 6 of them, by at most 0.8 eV. The larger ones among them had had about 50 to 65 starts on PET-MAD, where later ones have 112."], "formation_energy_eV": {"reaction": "CH4(g) → CH2* + H2(g)", "rev-vdW-DF2": 1.13, "r²SCAN+rVV10": 1.21, "optB88-vdW": 1.1, "RPBE": 1.54, "range": "0.44 eV, 35% of their mean size (0.11 eV without RPBE)", "signs": "agree"}, "in_rev-vdW-DF2": {"bonded": "C to 2 Sc and 1 Si", "bonds_to_the_slab_Å": {"C1–Si(s)": [1.95], "C1–Sc(s)": [2.41, 2.41]}, "own_bonds_Å": {"C1–H2": 1.1, "C1–H3": 1.12}, "bader_charge_e": -1.3, "bader_charges_e": {"C1": -1.24, "H2": -0.01, "H3": -0.05}, "work_function_eV": {"clean": 2.93, "with_it": 3.05}, "d_band_centre_of_the_bonded_atoms_when_clean_eV": 1.37, "largest_move_of_a_slab_atom_Å": 0.13, "wavenumbers_cm-1": "221 240 257 461 579 620 1266 2743 3000", "poses_and_their_eV_above_it_on_the_structures_mesh": [["C to 2 Sc and 1 Si", 0.0], ["C to 2 Sc and 1 Si", 0.02], ["C to 4 Sc and 1 Si", 0.04], ["C to 2 Sc", 0.15]], "structure_Å": "C1 0.00 0.00 1.28; H2 0.45 0.50 2.15; H3 -0.72 -0.80 1.59; Si(s) 0.69 0.75 -0.39; Sc(s) 0.85 -1.91 0.08; Sc(s) -1.97 0.69 0.08"}, "run_times": ["a search for a fragment's poses with the learned potential PET-MAD (67 atoms): 125 s on 16 vCPUs (Intel Xeon).", "relaxations with a learned potential, and not DFT (67 atoms): 5 s on one shared H100.", "rev-vdW-DF2 relaxation of a slab, 6 runs (64 to 67 atoms): 41 to 160 s each on 16 vCPUs (AMD EPYC, Intel Xeon).", "rev-vdW-DF2 single point on a slab, with a search for lower electronic states, 3 runs (64 to 67 atoms): 38 to 701 s each on 16 vCPUs (AMD EPYC, Intel Xeon).", "r²SCAN+rVV10 single point on a slab, with a search for lower electronic states, 2 runs (64 to 67 atoms): 267 to 347 s each on 16 vCPUs (Intel Xeon).", "optB88-vdW single point on a slab, with a search for lower electronic states, 2 runs (64 to 67 atoms): 47 to 61 s each on 16 vCPUs (AMD EPYC).", "RPBE single point on a slab, with a search for lower electronic states, 2 runs (64 to 67 atoms): 37 to 60 s each on 16 vCPUs (AMD EPYC, Intel Xeon).", "rev-vdW-DF2 force constants of an adsorbate by finite differences in the DFT code (67 atoms): 407 s on 16 vCPUs (Intel Xeon)."]}